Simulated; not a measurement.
{"material": "amorphous C₆₃H₂₂Si₈N₇ at 1.987 g/cm³", "nominal_atomic_percent": {"C": 63.0, "H": 22.0, "N": 7.0, "Si": 8.0}, "how_its_cells_were_made": "Learned potentials (NEPs) cooled 6 melts of about 117 atoms (starting temperature 3900 to 4000 K) at 8.8 to 140 K/ps, at the stated density. Of several coolings of each, the amorphous one of lowest energy was annealed by the learned potential PET-MAD. The amorphous ones were 5 from NEP89. VASP, in r²SCAN+rVV10 without spin, then relaxed each glass's atoms at 0 K. Springs hindered gas molecules from forming while it was hot. The density is an input. So fast a quench leaves far more dangling bonds than a real film has, and the composition may really crystallise or unmix.", "remarks": ["Some of these results are doubtful; see the notes after them."], "cell": "Number 1 of 5. One cell's values scatter about the glass's.", "atoms_in_the_cell": {"C": 74, "H": 26, "N": 8, "Si": 10}, "structure": {"method": "A learned potential's quench, last relaxed in r²SCAN+rVV10 by our DFT code.", "cubic_cell_side_angstrom": 10.301, "positions_angstrom": {"C": [[0.26, 2.53, 2.33], [4.29, 10.26, 5.69], [7.45, 1.35, 0.29], [3.28, 3.88, 10.06], [8.27, 1.63, 3.73], [5.57, 8.79, 4.25], [6.91, 9.54, 1.15], [5.99, 1.44, 0.64], [6.8, 0.9, 6.77], [3.05, 6.86, 9.03], [4.74, 10.14, 2.18], [3.12, 0.22, 7.84], [5.56, 9.78, 5.27], [6.39, 7.6, 4.4], [8.4, 2.98, 3.67], [0.94, 4.06, 0.51], [2.33, 0.76, 1.61], [7.85, 10.27, 0.33], [9.68, 1.76, 9.83], [5.83, 0.21, 1.44], [0.16, 1.16, 2.7], [9.24, 8.38, 9.76], [1.95, 5.99, 9.6], [1.17, 0.23, 2.23], [1.65, 6.77, 2.2], [0.25, 7.94, 9.48], [8.69, 6.23, 9.12], [5.06, 8.95, 3.0], [3.18, 8.6, 1.35], [3.54, 2.67, 0.44], [6.93, 6.77, 7.81], [1.99, 8.2, 1.91], [5.4, 7.84, 2.09], [9.3, 0.74, 3.34], [9.9, 7.95, 5.62], [7.6, 7.84, 5.02], [4.34, 7.72, 1.09], [1.29, 8.86, 9.16], [7.97, 1.56, 7.11], [1.2, 2.92, 1.37], [1.36, 2.0, 7.58], [6.77, 8.19, 1.46], [1.86, 0.74, 8.17], [10.0, 0.41, 9.57], [5.02, 2.37, 0.2], [2.6, 8.33, 8.86], [6.72, 7.62, 8.97], [0.97, 10.24, 8.98], [8.17, 6.08, 7.87], [0.11, 2.22, 7.1], [9.87, 5.67, 9.72], [7.84, 9.08, 5.69], [9.89, 0.05, 6.35], [1.0, 7.57, 5.77], [8.06, 7.37, 9.83], [9.9, 4.49, 0.12], [5.4, 1.42, 7.23], [2.06, 4.65, 10.11], [7.69, 7.07, 1.01], [1.05, 9.16, 2.38], [9.03, 9.77, 10.0], [9.7, 3.51, 3.11], [6.78, 10.02, 5.94], [0.65, 6.54, 9.58], [1.57, 6.36, 5.43], [9.25, 9.14, 5.99], [4.21, 0.65, 6.87], [9.36, 1.22, 6.83], [2.41, 2.08, 1.19], [8.46, 3.85, 0.19], [3.46, 10.12, 1.34], [3.49, 9.22, 8.29], [8.86, 7.03, 5.06], [8.49, 2.3, 0.05]], "H": [[9.12, 9.99, 3.47], [1.52, 6.66, 3.28], [9.62, 4.53, 5.92], [3.8, 0.06, 0.32], [0.66, 0.05, 6.2], [0.04, 3.75, 3.98], [0.7, 6.5, 1.74], [3.41, 9.78, 5.26], [9.13, 6.6, 4.08], [8.07, 4.15, 9.51], [4.52, 7.46, 6.28], [2.43, 6.08, 1.89], [1.63, 8.34, 6.21], [9.59, 4.47, 2.59], [5.44, 1.65, 8.29], [10.18, 3.25, 6.86], [0.19, 8.75, 2.89], [4.49, 8.89, 8.06], [0.87, 5.64, 5.0], [8.62, 7.12, 1.6], [7.34, 1.2, 4.09], [6.48, 8.66, 8.79], [2.05, 2.83, 7.54], [3.23, 6.5, 8.01], [0.15, 2.47, 9.57], [7.84, 2.49, 7.66]], "N": [[5.39, 4.18, 7.71], [7.01, 5.0, 5.62], [4.43, 6.46, 6.41], [5.55, 3.04, 4.7], [3.43, 3.9, 5.7], [6.62, 5.03, 2.78], [4.13, 5.53, 3.85], [5.72, 5.31, 10.29]], "Si": [[5.87, 5.64, 6.83], [7.08, 5.19, 1.1], [5.02, 3.99, 9.43], [4.88, 6.83, 9.92], [6.9, 3.97, 4.19], [5.55, 6.31, 3.33], [4.89, 3.16, 6.33], [3.31, 5.63, 5.39], [8.56, 5.52, 6.15], [3.99, 3.62, 3.91]]}}, "density": {"method": "It's an input.", "g_per_cm3": 1.99}, "pressure": {"method": "The static pressure at that density, in r²SCAN+rVV10 by our DFT code.", "known_error": "It was within 1.5 GPa of VASP's in 19 films. It depends on the quench, and isn't a prediction of a deposited film's stress.", "gpa": -3.1}, "thermal_conductivity": {"method": "Calculated by the harmonic theory of Allen and Feldman, in r²SCAN+rVV10 without spin, by our plane-wave PAW DFT code. That relaxed the cell's atoms again at its volume, to 0.003 eV/Å, and found its force constants by perturbation theory, at 500 eV and the k-point (¼, ¼, ¼). They were interpolated to 4×4×4 wavevectors. The long-ranged forces of the Born charges are left out in this cell, where the filled and empty levels at that k-point, which may be a defect's, lie within 0.5 eV, and the levels there are smeared by 0.05 eV. A mode's diffusivity sums its couplings to the others by the heat flux, and we gave that sum's delta function a Gaussian's standard deviation of 2.3 meV, which is four spacings of the lower half of the modes. The modes have Bose–Einstein statistics, and the structure is frozen at every temperature. Anharmonicity, the long free paths of sound waves, any electrons' heat and a film's interfaces are left out.", "known_error": "It failed its check, and can read far too low. For 17 films of silicon nitride, silicon and carbon at room temperature, it gave a median 0.7 of the measured value, and 0.4 to 1.0 for eight in ten. It told them apart no better than one constant does. Hydrogenated silicon came out at a third of the measured value, and a bulk diamond-like carbon at under a tenth. Three carbon films read 0.8 to 1.5 at room temperature, and 0.4 to 0.9 at 100 K.", "cautions": ["Some of these results are doubtful; see the notes after them."], "at_300_k_w_per_m_k": 1.02, "along_x_y_and_z_at_300_k_w_per_m_k": [1.33, 1.1, 0.648], "by_temperature_w_per_m_k": {"100 K": 0.359, "150 K": 0.571, "200 K": 0.755, "250 K": 0.904, "300 K": 1.02, "400 K": 1.19, "500 K": 1.3, "600 K": 1.37}, "notes_on_the_results": {"cautions": ["In this cell, halving or doubling the Gaussian changes the value at 100 K by 10%."]}}, "notes_on_the_results": {"remarks": ["1 of the 6 melts ended with crystallites or stacked layers, and is left out."]}, "run_times": ["r²SCAN+rVV10 relaxation, perturbation theory and Allen–Feldman sums in our DFT code (118 atoms): 559 s on 16 vCPUs (AMD EPYC)."]}